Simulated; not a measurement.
{"formula": "Rb2SeI2Cl4", "space_group": "I4/m", "property": "point defect", "of": {"defect": "Cl on I's site"}, "method": {"name": "r²SCAN+rVV10 supercell at one k-point, searched from several starting structures in PBEsol, corrected for its size, and set against HSE06's band edges", "program": "VASP 6.6.1, with our DFT code for the band edges and the permittivity, and pydefect 0.10.1 for the correction"}, "notes": ["Charges from +2 to −2 were calculated, in a supercell of 54 atoms whose images lie 12.6 Å apart. There, at one mean-value k-point, away from Γ, VASP relaxed 14 defect structures with PBEsol, and then, with r²SCAN+rVV10, the best at each charge that the defect held. A relaxation stops, often at its first step in the second functional, once it is predicted to gain under 4 meV more in the first or 8 meV in the second, and that gain is counted. One that runs out of steps may have up to 50 meV left. The size correction (after Kumagai and Oba) uses a static permittivity of 8.0 to 11.1 by axis.", "An electron that might trap itself beside it wasn't sought. Only the nearest neighbours are listed, so longer bonds may be left out.", "The remaining notes are on the crystal's structure and ground state.", "The gap of a halide in r²SCAN+rVV10 is typically 25 to 35% too narrow, by our tests.", "With spin–orbit coupling a gap in r²SCAN+rVV10 is usually too narrow, so it needn't be nearer the real one than the gap without."], "caution": "Some of these results are doubtful; see the notes after them.", "structure": {"cell": {"a": 7.555, "c": 10.117}, "sites": [["Rb", "4d", 0, 0.5, 0.25], ["Se", "2a", 0, 0, 0], ["I", "4e", 0, 0, 0.2762], ["Cl", "8h", 0.2048, 0.2466, 0]], "relaxed_in": "r²SCAN+rVV10", "starting_structure": "a calculated one, made by putting other elements into a structure from the Materials Project or the Crystallography Open Database and relaxing it with the learned potential PET-OMat"}, "values": {"stable_charges": null, "transition_levels": null, "formation_energy_with_fermi_level_at_valence_band_top_eV": null, "formation_energy_with_fermi_level_in_mid_gap_eV": null}, "ground_state": {"method": "r²SCAN+rVV10", "program": "our DFT code", "energy_above_hull_meV_per_atom": 37, "magnetic_order": "none"}, "notes_on_the_results": {"notes": ["The band edges are HSE06's, by our DFT code, 2.0 eV apart. Aligned by the mean electrostatic potential, HSE06's valence-band top lies 0.18 eV below r²SCAN+rVV10's, and its conduction-band bottom 0.20 eV above r²SCAN+rVV10's, whose gap is 1.62 eV with the supercell's settings. These values leave out spin–orbit coupling, which narrows the ground state's gap by 0.18 eV. Unless it is said below, a deep level stays put while those edges move, so its depth changes by that edge's shift.", "The defect's levels aren't settled, since at a charge of −2 the whole cell rearranged. Started from the same rearrangement, the perfect supercell gains nothing that matters in PBEsol, so the rearrangement is the defect's own, and reaches too far for this cell.", "The study goes on without counting those runs of the defect, so none of the numbers below is settled. That leaves no calculated state at a charge of −2, though one there may be stable. It may lie far lower, so any formation energy below may be far too high, and any charge beyond those that were calculated is a guess. As the Fermi level rises through the gap, the defect's charge goes from +1 to 0. (+1/0) lies 0.27 eV above the valence-band top and 1.74 eV below the conduction-band bottom: its hole traps itself on a single I (one with 4 Rb and 1 Se neighbours). That comes from the closed shell's own orbital, counted from the band edge, which avoids the self-interaction that spreads such a carrier. This level moves with that edge, so HSE06's shift is no part of its depth. This study doesn't try the perfect crystal, which may trap a hole as deeply by itself.", "At a charge of 0, it has 1 Se at 2.49 Å and 4 Rb at 3.54 to 3.68 Å, where I had 1 Se at 2.79 Å and 4 Rb at 3.79 Å, and lies 0.3 Å off the site. At a charge of +1 the defect has the trapped hole. 55% of its orbital is on one I, with 24% in all on two Cl nearby. The I's bond to Se, of 2.80 Å, lengthens by 0.16 Å, and its 4 bonds to Rb, of 3.72 to 3.88 Å, lengthen by between 0.02 and 0.26 Å. The I moves 0.31 Å relative to those neighbours. Farther out, one Cl at 3.69 Å moves most, by 0.65 Å.", "Formation energy, not settled: 0.00 eV with the Fermi level in mid-gap (−0.26 eV at the valence-band top and 0.00 eV at the conduction-band bottom), with chemical potentials, counted from the elements at 0 K, of −0.88 eV for Cl and 0.00 eV for I, in equilibrium with solid RbCl from the Materials Project, solid SeI₃ from OQMD and solid Rb₂SeCl₆ from the Materials Project. By these energies the crystal can't form from Cl₂ and I₂ at 1000 K and 1 bar (−1.20 eV for Cl and −1.06 eV for I), so, of the growths that its competing phases allow, the one that needs the least of those gases is taken, whether or not it is the best. Where the energy is below zero, the defect would form until it had moved the Fermi level. These energies put the crystal 37 meV per atom above its competing phases of other formulas, so it is taken as level with them, which narrows the chemical potentials' range or fixes them.", "At a charge of +1 the defect can capture an electron from the conduction-band bottom, which frees 1.74 eV. Its luminescence isn't settled, since its levels aren't, so these numbers are only for information. The atoms then move, by 11.3 amu^½ Å in mass-weighted distance, and give 0.69 eV to phonons, so the emission peaks at 1.05 eV. Of that relaxation, 0.17 eV is the correction for the cell's size, mostly for the ions' polarisation beyond it. The motion and its forces are only those within the cell. By the forces that set off that motion, the phonons' mean energy is 22 meV, and so the Huang–Rhys factor is 32. That makes the band 0.29 eV wide at half its height in the cold, and 0.46 eV at 300 K. The two states' parabolas cross 0.40 eV up, which is the classical barrier to capture without light. Any error in HSE06's gap passes into these energies.", "At a charge of −2 at least one starting structure didn't settle, or rearranged the whole cell, and is left out.", "These further numbers aren't settled. A state at a charge of −2 isn't counted, since the whole cell rearranged. If it is counted, then by r²SCAN+rVV10's own states, at 0, −1 and −2, without the trapped one, (0/−2) lies 0.06 eV below the conduction-band bottom."], "on_the_method": {"known_error": "This sort of defect wasn't checked systematically, but donors' levels deeper than 0.1 eV were 0.4 eV from measured ones on average, and anion vacancies' 0.6 eV; formation energies were 0.5 eV off for Schottky and Frenkel pairs, nearly all in halides, and a like calculation of neutral oxygen vacancies was 0.8 eV off."}}, "run_times": {"this_property": ["Our DFT code, r²SCAN single point, 2 runs (9 atoms): 6 s (3×3×3 k-mesh) and 9 s (5×5×5 k-mesh) on 4 vCPUs (Intel Xeon).", "Our DFT code, r²SCAN single point with band energies, 3 runs (9 atoms): from 11 s (3×3×3 k-mesh, bands at 46 k-points) to 15 s (4×4×4 k-mesh, bands at 4 k-points) on 4 vCPUs (Intel Xeon), summing to 37 s.", "Our DFT code, HSE06 single point with band energies (9 atoms, 3×3×3 k-mesh, bands at 4 k-points): 43 s on 16 vCPUs (Intel Xeon).", "Our DFT code, r²SCAN DFPT Γ-point phonons, permittivity and Born charges with their ground state (9 atoms, 4×4×4 k-mesh, 6×6×6 k-mesh for the density and further k-points of its own for the field's response): 74 s on 16 vCPUs (Intel Xeon).", "pydefect, finite-size charge corrections, 16 runs: 1 to 4 s each on 4 vCPUs (AMD EPYC), summing to 31 s.", "Its runs, timed or not, include those on the perfect crystal, and any on an element, but not those behind its hull of competing phases."]}}